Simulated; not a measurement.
{"formula": "CdZnO2", "space_group": "P2_1", "property": "spin–orbit splittings at the band edges", "method": {"name": "r²SCAN with spin–orbit coupling", "program": "dft", "known_error": "In our tests on 11 semiconductors with no atom heavier than tellurium, r²SCAN's split-off energies were typically 5% under the measured ones (in Carrier and Wei, arXiv:cond-mat/0403409), while its gaps are usually too narrow, and its spin splittings have had only one test against measurement (Sakano et al., arXiv:1205.3005)."}, "notes": ["The bands, and so the gap, were made self-consistent with spin–orbit coupling, with no atom moved.", "Coordinates of k are in the reciprocal axes of the conventional cell.", "The remaining notes are on the crystal's structure and ground state.", "The gap of an oxide of Zn, Cd, In or tetravalent Sn in r²SCAN is often half the real one."], "caution": "Some of these results are doubtful; see the notes after them.", "values": {"r²SCAN_gap_without_the_coupling_eV": 0.48, "r²SCAN_gap_with_the_coupling_eV": 0.47, "valence_top_at": "near k = (0, 0, 0.42)", "conduction_bottom_at": "Γ", "valence_spin_splitting_meV": 6, "valence_spin_splitting_coefficient_α_eV_Å": "under 0.05", "conduction_spin_splitting_meV": 0, "conduction_spin_splitting_coefficient_α_eV_Å": 0.05}, "structure": {"cell": {"a": 3.071, "b": 5.364, "c": 6.122, "beta": 96.92}, "sites": [["Cd", "2a", 0.0382, 0, 0.1223], ["Zn", "2a", 0.3167, 0.9695, 0.5982], ["O", "2a", 0.2306, 0.3342, 0.5809], ["O", "2a", 0.459, 0.8204, 0.8863]], "relaxed_in": "r²SCAN", "starting_structure": "a calculated one from the Alexandria database"}, "ground_state": {"method": "r²SCAN", "program": "dft", "energy_above_hull_meV_per_atom": 94, "magnetic_order": "none"}, "notes_on_the_results": {"notes": ["r²SCAN's gap with the coupling, 0.47 eV, is well under HSE06's with spin–orbit coupling, 1.39, which can make the spin splittings many times too large.", "Without the coupling, neither edge is a threefold level that lies clear of the other bands, so no split-off energy is given.", "Spins at the valence edge: the band's two branches lie 6.3 meV apart. The edge lies 0.086 Å⁻¹ from the zone-boundary point k = (0, 0, 0.5), where time reversal makes them meet, and 1.8 meV higher than the band there. Near that point they have no splitting that is linear in k, or one with a coefficient under 0.05 eV Å. The fit gives about 0.040, which is too small to be resolved here.", "Spins at the conduction edge: the band's two branches lie within 1 meV of each other. Near Γ they part by 2αk, with a linear coefficient α of 0.05 eV Å along [0 1 0], under 0.05 roughly along [1 0 1], and next to nothing at right angles to both. The spins point towards the point or away from it, in a radial pattern, one way where k lies along [0 1 0] and the other way where it lies across that. Their component along any one axis makes up at most 76% of their squared length, with each direction of k weighted by its splitting squared. Rashba's pattern makes up 0% of the spins' squared length, with the same weights.", "The remaining notes are on the crystal's structure and ground state.", "Another structure of this formula, one from Alexandria in space group Pna2_1, lies 53 meV per atom below the crystal."]}, "run_times": {"this_property": ["r²SCAN+SOC single point with band energies (8 atoms, 160 k-points, with a search for the band edges over many further k-points): 34 s on 16 vCPUs (Intel Xeon)."]}}